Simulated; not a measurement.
{"formula": "Pb2B5O9I", "space_group": "Pnn2", "property": "spin–orbit splittings at the band edges", "method": {"name": "r²SCAN with spin–orbit coupling", "program": "dft", "known_error": "In our tests on 11 semiconductors with no atom heavier than tellurium, r²SCAN's split-off energies were typically 5% under the measured ones (in Carrier and Wei, arXiv:cond-mat/0403409), while its gaps are usually too narrow, and its spin splittings have had only one test against measurement (Sakano et al., arXiv:1205.3005)."}, "notes": ["The bands, and so the gap, were made self-consistent with spin–orbit coupling, with no atom moved.", "The ground state's gap with the coupling is from another run, whose band edges were sought in another way.", "Coordinates of k are in the reciprocal axes of the conventional cell.", "The remaining notes are on the crystal's structure and ground state.", "The gap in r²SCAN is typically 20 to 30% too narrow, by our tests.", "With spin–orbit coupling a gap in r²SCAN is usually too narrow, so it needn't be nearer the real one than the gap without."], "caution": "The crystal's structure or ground state is in some doubt; see the notes after the results.", "values": {"r²SCAN_gap_without_the_coupling_eV": 3.64, "r²SCAN_gap_with_the_coupling_eV": 2.92, "valence_top_at": "near k = (0.17, 0, 0)", "conduction_bottom_at": "near k = (0.5, 0.08, 0.5)", "valence_spin_splitting_meV": 37, "valence_spin_splitting_coefficient_α_eV_Å": 0.57, "conduction_spin_splitting_meV": 55, "conduction_spin_splitting_coefficient_α_eV_Å": 0.69}, "structure": {"cell": {"a": 11.602, "b": 11.77, "c": 6.518}, "sites": [["Pb", "4c", 0.0517, 0.238, 0], ["Pb", "4c", 0.2316, 0.4632, 0.3508], ["B", "4c", 0.01, 0.7533, 0.4778], ["B", "4c", 0.1811, 0.7312, 0.703], ["B", "4c", 0.2033, 0.8228, 0.3513], ["B", "4c", 0.2138, 0.2135, 0.536], ["B", "4c", 0.2332, 0.0459, 0.3175], ["O", "4c", 0.0558, 0.7202, 0.6619], ["O", "4c", 0.0795, 0.7944, 0.3252], ["O", "4c", 0.1052, 0.2599, 0.4367], ["O", "4c", 0.1921, 0.7648, 0.9174], ["O", "4c", 0.2143, 0.0873, 0.5102], ["O", "4c", 0.2214, 0.239, 0.7513], ["O", "4c", 0.2249, 0.9352, 0.259], ["O", "4c", 0.2319, 0.8206, 0.5722], ["O", "4c", 0.2387, 0.6213, 0.6618], ["I", "2a", 0, 0, 0.7959], ["I", "2b", 0, 0.5, 0.0599]], "relaxed_in": "r²SCAN", "starting_structure": "a measured one from the Crystallography Open Database"}, "ground_state": {"method": "r²SCAN", "program": "dft", "energy_above_hull_meV_per_atom": 4, "magnetic_order": "none"}, "notes_on_the_results": {"notes": ["Without the coupling, neither edge is a threefold level that lies clear of the other bands, so no split-off energy is given.", "Spins at the valence edge: the band's two branches lie 37 meV apart. The edge lies 0.090 Å⁻¹ from Γ, where time reversal makes them meet, and 12 meV higher than the band there. Near Γ they part by 2αk, with a linear coefficient α of 0.57 eV Å along [0 1 0], 0.23 along [1 0 0], and next to nothing at right angles to both. The edge's offset is partly in a direction with less splitting, and parts the levels only as 0.036 Å⁻¹ would at the largest α. The spins mix Rashba's pattern with Dresselhaus's. Their component along any one axis makes up at most 87% of their squared length, with each direction of k weighted by its splitting squared. Rashba's pattern makes up 84% of the spins' squared length, with the same weights.", "Spins at the conduction edge: the band's two branches lie 55 meV apart. The edge lies 0.044 Å⁻¹ from the zone-boundary point k = (0.5, 0, 0.5), where time reversal makes them meet, and 16 meV lower than the band there. Near that point they part by 2αk, with a linear coefficient α of 0.69 eV Å along [0 1 0] and next to nothing across it. The spins keep mostly to one axis, along [1 0 0]. Their component along it makes up 100% of their squared length, with each direction of k weighted by its splitting squared. Rashba's pattern makes up 50% of the spins' squared length, with the same weights.", "The remaining notes are on the crystal's structure and ground state.", "The ground state's band edges weren't searched for again with spin–orbit coupling, so its gap with that may be too wide."]}, "run_times": {"this_property": ["r²SCAN+SOC single point with band energies (68 atoms, 12 k-points, with a search for the band edges over many further k-points): 11 min on 16 vCPUs (Intel Xeon)."]}}